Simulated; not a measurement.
{"formula": "Nb2Ru3In2", "space_group": "R-3m", "property": "Mössbauer parameters", "of": {"nucleus": "99Ru"}, "method": {"name": "r²SCAN", "program": "dft", "known_error": "In our tests its isomer shifts missed 11 measured ones by 0.06 mm/s on average, of a range of 1.9."}, "notes": ["The parameters are for atoms at rest. Velocities are for the γ ray of 89.4 keV. The coupling is eQVzz, for the excited level's tabulated quadrupole moment Q of +231 mb (Stone, IAEA, INDC(NDS)-0833, 2021). A site's number counts its element's sites in the structure's order.", "The isomer shift is against Ru metal, from the density at the nucleus by a straight line that is fitted to the measured shifts of 11 sites. Four of those are complex ions, which we calculated in salts of our own choice. We haven't compared this nucleus's calculated couplings with measured ones.", "Spin–orbit coupling is left out, which can move the gradients at and beside In. In our tests it moved some heavy elements' by next to nothing, and Bi's in Bi₂Se₃ by over half."], "structure": {"cell": {"a": 4.465, "c": 21.676}, "sites": [["Nb", "6c", 0, 0, 0.3795], ["Ru", "3a", 0, 0, 0], ["Ru", "6c", 0, 0, 0.2618], ["In", "6c", 0, 0, 0.1298]], "relaxed_in": "r²SCAN", "starting_structure": "a calculated one from the Alexandria database"}, "values": {"sites": {"Ru1": {"isomer_shift_mm_per_s": -0.26, "quadrupole_coupling_mm_per_s": 0.1, "Vzz_1e21_V_per_m2": 1.3, "asymmetry": 0, "Vzz_axis": "along c (towards a neighbouring In)"}, "Ru2": {"isomer_shift_mm_per_s": -0.16, "quadrupole_coupling_mm_per_s": 0.41, "Vzz_1e21_V_per_m2": 5.31, "asymmetry": 0, "Vzz_axis": "along c (towards a neighbouring Nb)"}}, "mean_isomer_shift_mm_per_s": -0.2}, "ground_state": {"method": "r²SCAN", "program": "dft", "energy_above_hull_meV_per_atom": 56, "magnetic_order": "none"}, "notes_on_the_results": {"notes": ["At Ru1, a coarser mesh of k-points changes the quadrupole coupling by 0.01 mm/s.", "By Löwdin's projections, Ru1's d orbitals hold 7.34 electrons, and dxy + dx²−y² − (dxz + dyz)/2 − dz² is −0.01, with z along the axis of Vzz; Ru2's d orbitals hold 7.44 electrons, and dxy + dx²−y² − (dxz + dyz)/2 − dz² is +0.08, with z along the axis of Vzz. These counts move charge from anions to cations, so they compare only between sites with like neighbours, and to about 0.03 electron. A positive imbalance makes Vzz more positive, but uneven p orbitals, which aren't counted, often outweigh it."]}, "run_times": {"this_property": ["r²SCAN single point with electric field gradients (7 atoms, 4,000 k-points): 18 s on 16 vCPUs (AMD EPYC).", "r²SCAN single point with electric field gradients (7 atoms, 1,372 k-points): 20 s on 4 vCPUs (AMD EPYC).", "r²SCAN single point (7 atoms, 864 k-points): 19 s on 4 vCPUs (AMD EPYC).", "Together these used 7.4 vCPU-minutes."]}}